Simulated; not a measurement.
{"film": "amorphous In–Ga–Zn oxide (In:Ga:Zn = 5:1:6)", "defect": "one added H", "method": "Plane-wave PAW DFT in VASP 6.6.1, with the potentials In_d, Ga_d_GW, Zn, O and H, at 450 eV, in a periodic amorphous cell of about 72 metal atoms, made self-consistent at the one k-point (¼, ¼, ¼). Each run begins with a rough one in PBEsol, which in a charged cell gives a BRMIX warning, as it starts from neutral atoms. Every run is a single point at a structure that r²SCAN relaxed in our DFT code, in a cell that a learned potential had quenched. A defect's structure is a minimum from a search about one site. It needn't be the lowest there, nor its charge the stable one. The cell has one defect for about 100 O, and a uniform background cancels any charge. Its O are matched to the perfect film's by the least movement, which also names any vacant site, and a distance from the defect is from the nearest of that site and its H. r²SCAN and LAK are meta-GGAs, and HSE06 is a screened hybrid. A shift is a core electron's binding energy, as XPS sees it, less its element's mean in the perfect cell. An initial-state shift has no hole, and is that of the depth of r²SCAN's 1s level, for the metals too. A shift with the hole comes from the cost in total energy of taking an electron from one atom's O 1s, In 3d, Ga 2p or Zn 2p shell and out of the cell, while the valence electrons relax, without spin, and the atoms and the other core electrons are held. That cost less the 1s level's depth is set against its mean over eight O, or two atoms of that metal, drawn at random from the perfect cell, and the difference is added to the initial-state shift. A defect's cell is aligned with the perfect one on the levels of the half of the atoms that lie furthest from the defect. The atoms described are any hydroxyl's O, the nearest metal to any H on metal and, where electrons are trapped, the nearby metal or pair of metals whose spheres gain most s electrons in r²SCAN. Beside an H, those must also match the metals that hold the electrons in our DFT code. If that leaves no O or no metal, the most changed one is added, which is that within 4 Å whose 1s level the defect moves most, up or down. In, Ga and Zn count as bonded to O within 2.65, 2.35 and 2.5 Å, and to H within 2.45, 2.2 and 2.25, and H to O within 1.3.", "film's_making": "The film is modelled by 7 cubic, periodic and stoichiometric cells of 162 atoms, with no surface and no hydrogen of their own. A learned potential cooled each from a melt, at 10 K/ps from 1,900 to 700 K, at no pressure. 1 more of this film's cells was dropped for beginning to crystallise. r²SCAN relaxed the cells to zero pressure, though a cube keeps a shear stress of about 1 GPa, and aged them: it put a vacancy (neutral, and +2) or a proton at each O, or a hydride beside each metal atom, relaxed, undid that and relaxed again, and kept any form that was over 0.04 eV lower with no O–O or metal–metal bond. A wider search can still find lower ones. A sputtered or ALD film isn't made so, and its structure may differ.", "known_errors": "An initial-state shift can have the wrong sign beside a defect: in our first 450 or so defects, r²SCAN's hole added 0.4 to 1.0 eV at a hydroxyl, and took 0.3 to 1.0 eV from a metal with trapped electrons, 0.2 ± 0.1 from a hydride's metal and 0.1 ± 0.2 from an O beside a vacancy. Beside a charged defect that was alone, with no free carriers, the shifts would be roughly 0.2 eV higher for each positive charge and lower for each negative one, which can be 100% of them, and that isn't added. The few drawn atoms leave the zero of the shifts with a hole unsure by about 0.04 eV, or 8% of a shift of 0.5 eV. In five defects' cells, a cutoff of 600 eV or four k-points moved r²SCAN's shifts by at most 0.01 eV, or 2% of their mean size. Between gases, such shifts were within about 5% of those of PySCF with all electrons, though each metal had only two or three gases. No larger cell was tried, and no second code has repeated a film.", "lab_check": "Against hydroxyls' measured O 1s shifts in eight crystalline hydroxides and oxyhydroxides, r²SCAN's were 14% (0.16 eV) off on average, mostly too small, which passes our bar of 25%. LAK's and HSE06's were 12% off. In amorphous InGaZnO₄, ZnGa₂O₄ and ZnAl₂O₄, seven separations of O 1s from a metal's line, less the same in that metal's own oxide, were 92% (0.23 eV) off in r²SCAN, which misses that bar, though the sources themselves scatter by 0.1 to 0.3 eV. The shifts of metal–metal bonds in GaSe and InSe had the right sign and were 33% too small, but are too few for a test. No shift at a vacancy or a hydride was checked.", "series": "XPS shifts: added H atoms in amorphous In–Ga–Zn oxide (In:Ga:Zn = 5:1:6)", "cell": {"name": "cell 2, site 112", "atoms_with_no_defect": "In30 Ga6 Zn36 O90", "side_Å": 12.76, "film's_density_g/cm³": 6.14}, "charge": "−1", "hydrogen_is": "H on metal", "atoms_within_4_Å_of_the_defect_or_described_below,_by_their_numbers_in_this_cell,_xyz_in_Å": "H 162: 0.00 0.00 0.00; Zn 69: -0.13 1.21 -1.24; Zn 58: -0.43 -1.61 -0.53; Zn 55: -1.46 0.51 0.88; O 113: 2.01 0.92 -1.19; O 112: -1.96 -1.57 0.65; O 100: 0.73 2.21 1.18; O 87: -2.24 0.86 -1.04; O 75: -0.64 -0.06 2.74; O 151: 1.22 -2.53 -0.24; In 27: 2.71 -0.93 -0.27; O 82: 0.13 0.61 -3.11; O 84: 2.34 -0.99 1.98; O 105: -0.53 -2.19 -2.37; Zn 53: 2.05 2.58 -0.27; Zn 63: -1.10 -1.98 2.44; In 9: 1.26 0.79 2.98; O 144: -0.78 2.98 -1.88; O 123: -2.82 1.43 1.82; Ga 30: -0.65 -0.91 -3.68; Zn 64: -3.55 -0.51 -1.41; Zn 65: 1.39 -2.82 -2.23; Zn 56: 2.20 0.46 -3.16; O 98: 2.79 -1.44 -2.35", "about_this_form": ["This form came from a search for H on metal, which usually isn't the lowest at this charge: in r²SCAN a hydroxyl beside a metal–metal bond is often lower.", "The film doesn't go back once this defect is undone, so its changes include a lasting rearrangement."], "atoms": [{"line": "O 1s of atom 112", "is": "the most changed O within 4 Å", "neighbours_(and_how_many_O_each_metal_has)": "Zn at 1.93 Å (3 O), Zn at 2.03 Å (4 O), In at 2.06 Å (4 O), Zn at 2.15 Å (4 O)", "from_the_defect_Å": 2.59, "in_the_perfect_film": "Zn at 1.93 Å (4 O), Zn at 1.95 Å (4 O), In at 2.03 Å (4 O), Zn at 2.43 Å (5 O)", "moved_from_there_Å": 0.27, "initial-state_shift_in_r²SCAN_eV": 0.22, "of_which_the_change_from_the_perfect_film_eV": 0.58, "shift_with_the_hole_eV": {"r²SCAN": 0.22, "LAK": 0.19, "HSE06": 0.23}}, {"line": "Zn 2p of atom 69", "is": "the nearest metal to an H on metal", "neighbours": "O at 1.98, 1.99, 2.15 and 2.16 Å; H at 1.74 Å; nearest metal Zn at 2.60 Å", "from_the_defect_Å": 1.74, "in_the_perfect_film": "O at 1.90, 1.99, 1.99 and 1.99 Å; nearest metal Zn at 2.60 Å", "moved_from_there_Å": 0.22, "initial-state_shift_in_r²SCAN_eV": 0.49, "of_which_the_change_from_the_perfect_film_eV": 0.43, "shift_with_the_hole_eV": {"r²SCAN": 0.21, "LAK": 0.21, "HSE06": 0.17}}], "other_atoms_within_4_Å": {"columns": "the atom (and its neighbours), its distance from the defect in Å, its initial-state shift in r²SCAN, and the change in that from the perfect film, in eV", "rows": ["Zn 58 (3 O and 1 H, was 4 O) 1.74 0.55 0.54", "Zn 55 (4 O and 1 H, was 4 O) 1.77 0.34 0.34", "O 113 (InZn3) 2.51 -0.29 -0.41", "O 100 (In2Zn, was InZn2) 2.61 -0.10 -0.34", "O 87 (InZn3, was Zn4) 2.62 -0.24 -0.28", "O 75 (InZn3) 2.81 0.12 -0.31", "O 151 (In2Zn2) 2.82 -0.20 -0.11", "In 27 (6 O) 2.87 -0.18 0.02", "O 82 (InGaZn2) 3.18 0.02 -0.02", "O 84 (In4) 3.22 -0.05 -0.04", "O 105 (GaZn2) 3.26 -0.03 0.18", "Zn 53 (4 O) 3.31 0.13 -0.24", "Zn 63 (4 O) 3.33 -0.24 0.12", "In 9 (6 O, was 5 O) 3.33 0.32 -0.09", "O 144 (In3Zn) 3.61 -0.02 -0.36", "O 123 (InZn3) 3.64 -0.15 -0.02", "Ga 30 (4 O) 3.84 -0.09 0.08", "Zn 64 (4 O, was 5 O) 3.86 0.13 -0.09", "Zn 65 (4 O) 3.86 -0.05 0.01", "Zn 56 (5 O) 3.88 -0.13 -0.17", "O 98 (In2Zn2) 3.92 -0.29 -0.10"]}, "initial-state_shifts_in_r²SCAN_of_the_cell's_90_O": {"mean_change_from_the_perfect_film_of_the_12_within_4_Å_eV": -0.1, "greatest_eV": {"here": 0.65, "at_the_same_sites_in_the_perfect_film": 0.75}, "number_over_+0.8_eV": {"here": 0, "at_the_same_sites_in_the_perfect_film": 0}}, "rough_addition_to_the_shifts_beside_the_defect_if_it_were_alone,_with_no_background_or_free_carriers,_as_a_point_charge_in_the_film's_calculated_static_permittivity_eV": -0.19, "mean_seconds_for_one_hole_on_16_vCPUs,_with_the_last_two_starting_from_r²SCAN's_orbitals": {"the start in PBEsol": 396, "r²SCAN": 660, "LAK": 758, "HSE06": 3378}, "run_times": ["r²SCAN ground state, with core levels and field gradients, in VASP, 2 runs (162 to 163 atoms): 599 to 638 s each on 16 vCPUs (AMD EPYC).", "single points with a core hole in r²SCAN, then LAK, then HSE06, in VASP, 2 runs (163 atoms): 3,934 to 6,453 s each on 16 vCPUs (AMD EPYC, Intel Xeon).", "LAK ground state, with core levels and field gradients, in VASP (163 atoms): 724 s on 16 vCPUs (Intel Xeon).", "HSE06 ground state, with core levels and field gradients, in VASP (163 atoms): 2,742 s on 16 vCPUs (Intel Xeon)."]}